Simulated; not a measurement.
{"formula": "In2O(PO4)", "space_group": "P-1", "property": "point defect", "of": {"defect": "C on O's site", "site": ["O", "2i", 0.2085, 0.1752, 0.7112]}, "method": {"name": "r²SCAN supercell at one k-point, searched from several starting structures in PBEsol, corrected for its size, and set against HSE06's band edges", "program": "VASP 6.6.1, with our DFT code for the band edges and the permittivity, and pydefect 0.10.1 for the correction", "known_error": "Twenty-four acceptors' levels were 0.26 eV from measured ones on average, and mostly too deep; formation energies were 0.5 eV off for Schottky and Frenkel pairs, nearly all in halides, and a like calculation of neutral oxygen vacancies was 0.8 eV off."}, "notes": ["O₂ is taken as no richer than at 1000 K and 1 bar, and all else is at 0 K.", "The remaining notes are on the crystal's structure and ground state.", "The gap in r²SCAN is typically 20 to 30% too narrow, by our tests."], "caution": "Some of these results are doubtful; see the notes after them.", "values": {"host_band_gap_eV": 3.35, "stable_charges": null, "transition_levels": [{"charges": "0/-1", "above_valence_band_eV": null, "below_conduction_band_eV": null}, {"charges": "-1/-2", "above_valence_band_eV": 2.34, "below_conduction_band_eV": 1.0}], "formation_energy_with_fermi_level_at_valence_band_top_eV": {"0": null, "-1": 5.81, "-2": 8.15}, "formation_energy_with_fermi_level_in_mid_gap_eV": null, "growth_for_these_energies": {"favours_the_defect": "most", "chemical_potentials_from_elements_at_0_K_eV": {"C": 0.0, "O": -3.19}, "in_equilibrium_with": ["elemental C", "elemental In", "solid In₃(PO₄)₂ from the Materials Project"]}, "unpaired_electrons": {"0": 0, "-1": 1, "-2": 0}, "capture_of_a_carrier": {"charge_before": -2, "captures": "hole", "zero_phonon_line_eV": 2.34, "relaxation_energy_eV": 1.16, "mean_phonon_energy_meV": 42, "huang_rhys_factor": 27.5, "classical_barrier_to_nonradiative_capture_eV": 0.3, "emission_peak_if_radiative_eV": 1.18, "emission_width_at_300_K_eV": 0.64}}, "structure": {"cell": {"a": 5.259, "b": 6.368, "c": 6.832, "alpha": 107.64, "beta": 109.26, "gamma": 95.76}, "sites": [["In", "2i", 0.0693, 0.2878, 0.0127], ["In", "2i", 0.3332, 0.8689, 0.7297], ["P", "2i", 0.334, 0.3195, 0.6042], ["O", "2i", 0.1014, 0.3064, 0.3896], ["O", "2i", 0.2085, 0.1752, 0.7112], ["O", "2i", 0.2559, 0.9865, 0.0359], ["O", "2i", 0.4216, 0.7674, 0.4375], ["O", "2i", 0.4434, 0.5639, 0.7749]], "relaxed_in": "r²SCAN", "starting_structure": "a measured one from the Crystallography Open Database"}, "ground_state": {"method": "r²SCAN", "program": "our DFT code", "energy_above_hull_meV_per_atom": 0, "magnetic_order": "none"}, "notes_on_the_results": {"notes": ["Charges from +2 to −2 were calculated, in a supercell of 80 atoms whose images lie 10.5 Å apart. There, at one mean-value k-point, away from Γ, VASP relaxed 17 defect structures with PBEsol, and then, with r²SCAN, the best at each charge that the defect held. A relaxation stops, often at its first step in the second functional, once it is predicted to gain under 4 meV more in the first or 8 meV in the second, and that gain is counted. One that runs out of steps may have up to 50 meV left. The size correction (after Kumagai and Oba) uses a static permittivity of 11.3 to 13.2 by axis. Of three sites it is on the one that is lowest at a charge of −2, by 0.44 and 0.71 eV in PBEsol. Its other charges were started only there, and on another site its levels may differ. Of the five sites that O has, only three were calculated.", "Aligned by the mean electrostatic potential, HSE06's valence-band top lies 0.39 eV below r²SCAN's, and its conduction-band bottom 0.21 eV above r²SCAN's, whose gap is 2.75 eV with the supercell's settings. Unless it is said below, a deep level stays put while those edges move, so its depth changes by that edge's shift.", "At a charge of −2, it has 1 P at 1.69 Å, where O had 1 P at 1.55 Å, and lies 0.5 Å off the site. At a charge of −1, with one unpaired electron and 72% of the atoms' spin on one C, it has 1 P at 1.69 Å, where O had 1 P at 1.55 Å. At a charge of +1, with one unpaired electron and 73% of the atoms' spin on one C, it has 1 P at 1.72 Å, where O had 1 P at 1.55 Å.", "At a charge of +2 it or the atoms near it can rearrange, but the best such structure that was found misses being stable by 0.19 eV where it comes nearest: it has 1 O at 1.59 Å and 1 P at 1.69 Å, where O had 1 P at 1.55 Å, and one O atom has moved 1.0 Å towards the defect's site.", "At a charge of −2 the defect can capture a hole from the valence-band top, which frees 2.34 eV. The atoms then move, by 6.5 amu^½ Å in mass-weighted distance, and give 1.16 eV to phonons, so the emission peaks at 1.18 eV. Of that relaxation, 0.31 eV is the correction for the cell's size, mostly for the ions' polarisation beyond it. The motion and its forces are only those within the cell. By the forces that set off that motion, the phonons' mean energy is 42 meV, and so the Huang–Rhys factor is 28. That makes the band 0.52 eV wide at half its height in the cold, and 0.64 eV at 300 K. The two states' parabolas cross 0.30 eV up, which is the classical barrier to capture without light. Any error in HSE06's gap passes into these energies. Stiff modes rule the phonons' mean energy, so the Huang–Rhys factor is a lower bound. The hole is taken from its band's edge, though by this method it first traps itself in this crystal, by 0.92 eV, which would lower the zero-phonon line by as much. In our tests in GaN, this method's emission peaks were 0.15 to 0.9 eV too low.", "At a charge of +1, but for the move of the valence-band top to HSE06's, holes are bound hardly more deeply than in the perfect crystal, if at all, and may lie on the host. So that charge isn't counted. The closed shell at a charge of 0 came out unstable beside a stable open one, from whose structure it wasn't started. So a lower form or spin of it may have been missed, and its energy and levels aren't settled. That charge may be the lowest in mid-gap, so the energy there isn't settled. Whether a charge more positive than 0 is stable isn't known, since that turns on an energy that this method can't give.", "These numbers aren't settled, and are only for information. The charges that came out stable are +1, −1 and −2. With the Fermi level at the valence-band top, the formation energy came out at 3.19 eV at a charge of +2, 2.99 eV at +1 and 4.90 eV at 0. Counted from the valence-band top, the runs put the level (+1/−1) at 1.41 eV. In mid-gap the formation energy came out at 4.14 eV.", "Its structure at a charge of 0 isn't described here, and may differ by bonds that are broken or made. Only the nearest neighbours are listed, so longer bonds may be left out. HSE06 often makes so wide a gap too narrow, by a few tenths of an eV or, in the widest, by over 2 eV, so levels may lie further from one edge or both than is given, and one just inside the true gap may be missed. The edges' error also passes into the formation energies of charged states, and of those with a shallow or localised carrier."]}, "run_times": {"this_property": ["Our DFT code, r²SCAN single point (16 atoms, 48 k-points): 12 s on 4 vCPUs (AMD EPYC).", "Our DFT code, HSE06 single point with band energies (16 atoms, 48 k-points, bands at 2 k-points): 2.2 min on 16 vCPUs (AMD EPYC).", "Our DFT code, r²SCAN single point with band energies (16 atoms, 120 k-points, bands at 4 k-points): 8 s on 16 vCPUs (AMD EPYC).", "Our DFT code, r²SCAN DFPT Γ-point phonons, permittivity and Born charges with their ground state (16 atoms, 80 k-points, further k-points of its own for the field's response): 50 s on 16 vCPUs (AMD EPYC).", "pydefect, finite-size charge corrections, 20 runs: 2 to 3 s each on 4 vCPUs, summing to 53 s.", "Its runs, timed or not, include those on the perfect crystal, and any on an element, but not those behind its hull of competing phases."]}}